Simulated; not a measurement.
{"formula": "Pd6Cu2Ag", "space_group": "Fmmm", "property": "electric field gradients and quadrupole couplings", "method": {"name": "r²SCAN", "program": "our DFT code", "known_error": "In our tests on 74 crystals, 83 quadrupole couplings of various elements lay typically 10% from the measured ones, and within 25% four times in five, though small ones can be far off."}, "notes": ["The gradients are for atoms at rest. Vzz is the tensor's principal value of largest size. A coupling is the size of eQVzz/h, for the isotope's tabulated quadrupole moment Q (Stone, IAEA, INDC(NDS)-0833, 2021). A site's number counts its element's sites in the structure's order."], "caution": "Some of these results are doubtful; see the notes after them.", "structure": {"cell": {"a": 3.856, "b": 11.634, "c": 11.601}, "sites": [["Pd", "8i", 0, 0, 0.334], ["Pd", "16m", 0, 0.1692, 0.1618], ["Cu", "8h", 0, 0.3296, 0], ["Ag", "4a", 0, 0, 0]], "relaxed_in": "r²SCAN", "starting_structure": "a calculated one from the Alexandria database"}, "values": {"sites": {"Pd1": {"Vzz_1e21_V_per_m2": -2.52, "asymmetry": 0.31, "isotope": "105Pd", "quadrupole_coupling_size_MHz": 40.2, "highest_NQR_line_MHz": 11.8}, "Pd2": {"Vzz_1e21_V_per_m2": -2.77, "asymmetry": 0.23, "isotope": "105Pd", "quadrupole_coupling_size_MHz": 44.1, "highest_NQR_line_MHz": 13.1}, "Cu": {"Vzz_1e21_V_per_m2": -0.77, "asymmetry": 0.26, "Vzz_axis": "along c", "isotope": "63Cu", "quadrupole_coupling_size_MHz": 4.09, "highest_NQR_line_MHz": 2.07}, "Ag": {"Vzz_1e21_V_per_m2": -1.91, "asymmetry": 0.59}}}, "ground_state": {"method": "r²SCAN", "program": "our DFT code", "energy_above_hull_meV_per_atom": 29, "magnetic_order": "none"}, "notes_on_the_results": {"notes": ["By Löwdin's projections, Cu's d orbitals hold 9.79 electrons, and dxy + dx²−y² − (dxz + dyz)/2 − dz² is +0.01, with z along the axis of Vzz. These counts move charge from anions to cations, so they compare only between sites with like neighbours, and to about 0.03 electron. A positive imbalance makes Vzz more positive, but uneven p orbitals, which aren't counted, often outweigh it.", "The gradient at Pd1 and Pd2 is what is left of large parts that cancel. In our repeats of gradients over 0.3 × 10²¹ V/m² that passed our other checks, our DFT code's and VASP's sizes differed by over a quarter at 3 of 36 sites of Pd and 12 of 55 of Pt.", "At Pd1, Pd2 and Ag, a coarser mesh of k-points may change the gradient by up to a quarter, or by 0.04 × 10²¹ V/m² where it is small."]}, "run_times": {"this_property": ["Our DFT code, r²SCAN single point with electric field gradients, 2 runs (9 atoms): 19 s (1,536 k-points) and 35 s (3,000 k-points) on 16 vCPUs (AMD EPYC).", "Our DFT code, r²SCAN single point (9 atoms, 648 k-points): 42 s on 4 vCPUs (AMD EPYC).", "Together these used 17 vCPU-minutes."]}}